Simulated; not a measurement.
{"formula": "Tl3NbSe2S2", "space_group": "Fmm2", "property": "relaxed structure and formation energy", "method": {"name": "r²SCAN+rVV10", "program": "our DFT code"}, "notes": ["A learned potential took the relaxation's first steps, and DFT finished it. No distortion of lower symmetry was looked for, except any that an order of spins or orbitals brings, so the crystal may be unstable against one.", "The values with spin–orbit coupling rest on a further run, with no atom moved. All the others leave it out. In our tests on six compounds, our DFT code and VASP differed by 0.01 eV per atom on average in the coupling's effect on the formation energy.", "The hull is built from a list of measured and predicted phases of these elements, in the same method. Most of those were relaxed by a learned potential and then loosely by DFT, which in a few left the potential's cell as it was.", "In our tests the cohesive energies of 22 transition metals missed by 0.4 eV per atom on average, and a compound carries its elements' errors in proportion.", "Without spin–orbit coupling, which lowers free atoms of Tl, Pb, Bi and Po, the cohesive energy is too high.", "A label such as Tl1 counts that element's sites, in the structure's order.", "Our list of phases has no other structure of this formula, so none was compared.", "The gap in r²SCAN+rVV10 is typically 20 to 30% too narrow, by our tests.", "With spin–orbit coupling a gap in r²SCAN+rVV10 is usually too narrow, so it needn't be nearer the real one than the gap without."], "values": {"formation_energy_eV_per_atom": -0.726, "energy_above_hull_meV_per_atom": 13, "cohesive_energy_eV_per_atom": 3.9, "band_gap_eV": 1.9, "gap_is_direct": true, "least_direct_gap_eV": 1.9, "density_g_per_cm3": 6.61, "volume_Å3_per_atom": 29.15, "magnetic_order": "none", "formation_energy_with_spin_orbit_eV_per_atom": -0.671, "band_gap_with_spin_orbit_eV": 1.68, "least_direct_gap_with_spin_orbit_eV": 1.76, "dimensions_of_bonding": 3, "is_polar": true, "nearest_neighbours_Å": {"Nb–S": 2.27, "Nb–Se": 2.42, "Tl–S": 3.08}, "neighbours": {"Tl1": "2 S at 3.08 Å and 2 Se at 3.30 Å [TlS₂Se₂, with angles of 73, 75 and 130°; 2 more Se at 3.86 Å]", "Tl2": "2 S at 3.10 Å and 4 Se (2 at 3.25 and 2 at 3.53 Å)", "Nb": "2 S at 2.27 Å and 2 Se at 2.42 Å [NbS₂Se₂ tetrahedron]", "Se": "1 Nb at 2.42 Å and 5 Tl (2 at 3.25, 1 at 3.30 and 2 at 3.53 Å)", "S": "1 Nb at 2.27 Å and 3 Tl (1 at 3.08 and 2 at 3.10 Å)"}, "shortest_distances_of_other_pairs_Å": {"Tl–Nb": 3.83, "Tl–Tl": 3.9}, "lowest_mixture_of_other_formulas": [{"formula": "Tl2Nb3S6", "space_group": "R32", "share_of_atoms": 0.458, "formation_energy_eV_per_atom": -1.159, "structure_is_by_analogy": true}, {"formula": "TlSe", "space_group": "I4/mcm", "share_of_atoms": 0.375, "formation_energy_eV_per_atom": -0.371, "structure_is_from": "the Materials Project"}, {"formula": "Tl5Se3", "space_group": "P4/n", "share_of_atoms": 0.167, "formation_energy_eV_per_atom": -0.415, "structure_is_from": "the Materials Project"}], "energy_above_that_mixture_meV_per_atom": 13}, "structure": {"cell": {"a": 10.596, "b": 11.299, "c": 7.79}, "sites": [["Tl", "4a", 0, 0, 0], ["Tl", "8b", 0.25, 0.25, 0.054], ["Nb", "4a", 0, 0, 0.5083], ["Se", "8c", 0, 0.1781, 0.3354], ["S", "8d", 0.1723, 0, 0.681]], "relaxed_in": "r²SCAN+rVV10", "before_relaxation": {"source": "a calculated one, made by putting other elements into a structure from the Materials Project or the Crystallography Open Database and relaxing it with the learned potential PET-OMat", "space_group": "Fmm2", "cell": {"a": 10.735, "b": 11.668, "c": 8.017}, "sites": [["Tl", "4a", 0, 0, 0], ["Tl", "8b", 0.25, 0.25, 0.079], ["Nb", "4a", 0, 0, 0.5153], ["Se", "8c", 0, 0.1762, 0.3497], ["S", "8d", 0.1699, 0, 0.6864]]}}, "notes_on_the_results": {"notes": ["Through its 2 Se and 2 S, Tl1 shares edges with 2 Nb, and corners with 12 Tl (Tl–Se/S–Tl 69 to 125°). Through its 4 Se and 2 S, Tl2 shares edges with 4 Tl and 2 Nb, and corners with 12 Tl (Tl–Se/S–Tl 69 to 151°) and 2 Nb. Through its 2 Se and 2 S, Nb shares edges with 6 Tl, and corners with 4 Tl.", "The formation energy is relative to hcp Tl, bcc Nb, trigonal Se and orthorhombic S₈.", "The relaxed crystal is itself among the listed phases, one from OQMD.", "No moments survive from a start with parallel spins.", "The band gap is direct, at the zone-boundary point k = (1, 0, 0). Here k is in the reciprocal axes of the conventional cell."], "on_the_method": {"known_error": "On compounds with a large volume per atom in our tests, it missed measured formation enthalpies by 0.06 eV per atom and volumes by 1.7% on average. Its competing phases and elements may have used any of our builds. Put on one zero, their energies agreed within 0.13 meV per atom in nine of ten, but about one magnetic run in fifty ended in another state."}}, "run_times": {"relaxation_and_ground_state": ["The learned potential PET-MAD, first guess at the structure, which DFT may not use (8 atoms): 14 s on 4 vCPUs (Intel Xeon).", "Our DFT code, r²SCAN+rVV10 single point, 2 runs (8 atoms): 7 s (3×3×3 k-mesh) and 20 s (36 k-points, spin-polarised) on 4 vCPUs (Intel Xeon).", "Our DFT code, r²SCAN+rVV10 relaxation (8 atoms, 36 k-points, 8 steps): 26 s on 4 vCPUs (Intel Xeon).", "Our DFT code, r²SCAN+rVV10 relaxation (8 atoms, 192 k-points, 4 steps): 8 s on 16 vCPUs (AMD EPYC).", "Our DFT code, r²SCAN+rVV10 single point with band energies, 2 runs (8 atoms, 36 k-points): 12 s (bands at 15 k-points) and 19 s (bands at 57 k-points) on 4 vCPUs (AMD EPYC).", "Our DFT code, r²SCAN+rVV10+SOC single point with band energies, 2 runs (8 atoms, 3×3×3 k-mesh): 6 s (with a search for the band edges over many further k-points) and 7 s (bands at 11 k-points) on 16 vCPUs (AMD EPYC).", "Together these used 12 vCPU-minutes."]}}